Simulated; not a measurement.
{"material": "amorphous N₄₆Si₄₆H₈ at 2.984 g/cm³", "nominal_atomic_percent": {"H": 8.0, "N": 46.0, "Si": 46.0}, "how_its_cells_were_made": "Learned potentials (NEPs) cooled 6 melts of about 106 atoms (starting temperature 4000 K) at 8.8 to 35 K/ps, at the stated density. Of several coolings of each, the amorphous one of lowest energy was annealed by the learned potential PET-MAD. The amorphous ones were 2 from NEP89 and 3 from the NEP fitted to PBEsol. VASP, in r²SCAN+rVV10 without spin, then relaxed each glass's atoms at 0 K. Springs hindered gas molecules from forming while it was hot. The density is an input. So fast a quench leaves far more dangling bonds than a real film has, and the composition may really crystallise or unmix.", "remarks": ["Some of these results are doubtful; see the notes after them."], "cell": "Number 1 of 5. One cell's values scatter about the glass's.", "atoms_in_the_cell": {"H": 8, "N": 48, "Si": 48}, "structure": {"method": "A learned potential's quench, last relaxed in r²SCAN+rVV10 by our DFT code.", "cubic_cell_side_angstrom": 10.412, "positions_angstrom": {"H": [[4.15, 4.88, 10.06], [9.89, 2.56, 6.49], [2.76, 1.1, 1.05], [2.16, 3.39, 2.9], [1.44, 9.82, 2.29], [5.72, 4.78, 9.33], [6.36, 10.15, 8.64], [1.88, 1.47, 3.25]], "N": [[9.62, 9.09, 1.17], [7.43, 2.4, 2.44], [0.32, 1.98, 9.26], [2.39, 7.22, 4.09], [10.07, 7.23, 3.56], [6.29, 8.0, 8.03], [1.92, 6.1, 1.92], [5.76, 0.93, 4.35], [4.53, 2.22, 2.34], [1.69, 3.4, 7.14], [5.6, 3.79, 4.12], [7.7, 6.07, 9.6], [3.59, 4.89, 5.79], [1.28, 6.13, 7.07], [2.5, 8.53, 6.99], [6.19, 5.42, 6.67], [6.59, 9.66, 0.85], [2.65, 0.88, 8.07], [4.76, 6.43, 3.02], [0.82, 4.82, 4.59], [8.14, 10.3, 3.13], [10.07, 6.17, 0.22], [8.76, 3.65, 0.37], [1.63, 4.47, 9.86], [2.97, 9.93, 4.49], [8.87, 8.37, 9.22], [7.96, 1.26, 9.56], [3.98, 8.99, 9.22], [9.75, 4.36, 8.38], [8.89, 4.84, 2.9], [2.03, 7.26, 9.73], [5.86, 8.86, 3.27], [9.89, 1.28, 1.39], [9.59, 2.37, 4.07], [3.53, 2.07, 5.45], [6.38, 4.84, 1.47], [1.56, 10.0, 10.34], [3.65, 8.33, 1.44], [8.58, 6.76, 6.97], [5.06, 7.54, 5.58], [8.6, 4.39, 5.68], [7.22, 9.36, 5.66], [1.1, 0.97, 5.75], [7.95, 7.42, 1.68], [5.0, 1.22, 10.17], [3.99, 6.49, 8.01], [4.74, 10.09, 6.63], [7.33, 6.6, 4.3]], "Si": [[9.09, 5.02, 9.81], [6.52, 0.37, 9.94], [5.59, 2.39, 7.38], [7.66, 5.83, 5.83], [4.64, 6.11, 6.46], [9.9, 1.42, 5.48], [8.87, 1.44, 2.8], [4.97, 7.51, 9.03], [10.28, 7.23, 6.7], [4.23, 0.51, 5.12], [4.61, 3.47, 5.54], [3.16, 3.77, 10.26], [8.57, 6.56, 3.07], [9.19, 7.64, 0.36], [1.07, 6.24, 3.54], [5.87, 8.77, 6.53], [9.61, 4.08, 4.31], [7.74, 1.43, 7.75], [7.83, 7.33, 8.38], [9.3, 2.04, 10.34], [1.04, 0.43, 8.91], [8.61, 3.62, 7.28], [5.11, 4.82, 2.74], [5.92, 2.29, 3.31], [8.0, 9.18, 1.8], [1.38, 0.33, 4.08], [4.03, 1.99, 8.97], [1.34, 5.98, 0.27], [2.23, 1.9, 6.54], [5.79, 7.33, 4.04], [6.21, 5.84, 0.04], [6.81, 10.02, 4.14], [2.17, 8.55, 5.21], [1.83, 4.82, 6.08], [3.39, 3.52, 2.11], [6.52, 4.32, 7.98], [4.2, 0.97, 1.28], [0.81, 3.56, 8.64], [5.09, 9.35, 1.79], [2.73, 8.7, 10.39], [3.22, 7.08, 2.58], [8.71, 10.05, 6.31], [10.28, 8.56, 4.84], [9.98, 9.14, 8.06], [3.48, 9.72, 7.71], [0.44, 10.21, 1.27], [2.36, 7.08, 8.0], [7.86, 3.94, 1.81]]}}, "density": {"method": "It's an input.", "g_per_cm3": 2.98}, "pressure": {"method": "The static pressure at that density, in r²SCAN+rVV10 by our DFT code.", "known_error": "It was within 1.5 GPa of VASP's in 19 films. It depends on the quench, and isn't a prediction of a deposited film's stress.", "gpa": 2.2}, "thermal_conductivity": {"method": "Calculated by the harmonic theory of Allen and Feldman, in r²SCAN+rVV10 without spin, by our plane-wave PAW DFT code. That relaxed the cell's atoms again at its volume, to 0.003 eV/Å, and found its force constants by perturbation theory, at 500 eV and the k-point (¼, ¼, ¼). They were interpolated to 4×4×4 wavevectors, with the long-ranged forces of the Born charges. A mode's diffusivity sums its couplings to the others by the heat flux, and we gave that sum's delta function a Gaussian's standard deviation of 1.8 meV, which is four spacings of the lower half of the modes. The modes have Bose–Einstein statistics, and the structure is frozen at every temperature. Anharmonicity, the long free paths of sound waves, any electrons' heat and a film's interfaces are left out.", "known_error": "It failed its check, and can read far too low. For 17 films of silicon nitride, silicon and carbon at room temperature, it gave a median 0.7 of the measured value, and 0.4 to 1.0 for eight in ten. It told them apart no better than one constant does. Hydrogenated silicon came out at a third of the measured value, and a bulk diamond-like carbon at under a tenth. Three carbon films read 0.8 to 1.5 at room temperature, and 0.4 to 0.9 at 100 K.", "cautions": ["Some of these results are doubtful; see the notes after them."], "at_300_k_w_per_m_k": 1.27, "along_x_y_and_z_at_300_k_w_per_m_k": [1.23, 1.36, 1.21], "by_temperature_w_per_m_k": {"100 K": 0.472, "150 K": 0.764, "200 K": 0.986, "250 K": 1.15, "300 K": 1.27, "400 K": 1.43, "500 K": 1.52, "600 K": 1.58}, "notes_on_the_results": {"cautions": ["In this cell, halving or doubling the Gaussian changes the value at 100 K by 16%."]}}, "dielectric_response": {"method": "Perturbation theory in r²SCAN+rVV10 by our DFT code, on a shifted 2×2×2 mesh, with the ions' part from the harmonic modes at Γ. One soft mode can dominate that part in a cell.", "known_error": "These weren't checked against measurements, and defect levels in a quenched cell's gap can inflate them. In 16 cells the electronic constant was a median 7% above that of a method in VASP, and the static one 11%.", "electronic_dielectric_constant": 6.62, "static_dielectric_constant": 12.4, "mean_born_charges_e": {"H": -0.63, "N": -2.72, "Si": 2.83}}, "notes_on_the_results": {"remarks": ["1 of the 6 melts ended with crystallites or stacked layers, and is left out."]}, "run_times": ["r²SCAN+rVV10 relaxation, perturbation theory with a field and Allen–Feldman sums in our DFT code (104 atoms): 632 s on 16 vCPUs (AMD EPYC)."]}